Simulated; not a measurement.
{"formula": "C13H12Cl2N4OPb", "space_group": "P-1", "property": "refractive index and optical absorption", "method": {"name": "r²SCAN+rVV10 by independent particles, moved to HSE06's gap, without excitons, local fields, phonons or spin–orbit coupling", "program": "dft", "known_error": "In our tests on 54 crystals with direct gaps over 1.2 eV, it missed the refractive index measured below the gap by 3% on average, while Abbe numbers were about a quarter too high, and absorption near the edge was often only half the measured."}, "notes": ["Local fields would lower the index and the absorption most for light polarised perpendicular to its layers. In our tests on four layered semiconductors, that index less the one within the layers was 0.2 to 0.6 too high, so a large birefringence may be half the real one, and a small one many times too small or of the wrong sign. If p, d or f levels of Pb form a band edge, spin–orbit coupling mixes them, which can brighten a weak or forbidden transition, though not one that parity forbids, and can shrink the spread between polarisations.", "The onsets share the error of HSE06's gap. In our tests on 150 semiconductors to which it gave 1 to 4 eV, HSE06 missed the measured gap by 0.3 eV on average, and was up to about 1 eV too narrow in ionic ones.", "In our tests on five halides of Tl or Pb, HSE06's gap with the coupling was 0.4 to 1.0 eV narrower than the measured one.", "Coordinates of k are in the reciprocal axes of the conventional cell.", "The remaining notes are on the crystal's structure and ground state.", "The gap in r²SCAN+rVV10 is typically 20 to 30% too narrow, by our tests."], "values": {"refractive_index_at_long_wavelengths": 1.91, "electronic_permittivity": 3.63, "refractive_index_at_589_nm": 1.99, "refractive_index_at_589_nm_by_polarisation": {"at 42° from b": 1.69, "at 20° from a": 2.0, "at 36° from c": 2.23}, "birefringence_at_long_wavelengths": 0.437, "birefringence_at_589_nm": 0.538, "abbe_number": 13, "onset_of_direct_absorption_at_1_per_μm_eV": 3.16, "onset_above_band_gap_eV": 0.0, "onset_of_direct_absorption_at_10_per_μm_eV": 3.67, "direct_absorption_at_589_nm_per_μm": 0, "efficiency_of_an_ideal_solar_cell_0.5_μm_thick_by_direct_absorption_percent": 3.1}, "structure": {"cell": {"a": 7.893, "b": 8.552, "c": 10.853, "alpha": 101.6, "beta": 92.59, "gamma": 94.77}, "sites": [["Pb", "2i", 0.1238, 0.1587, 0.163], ["C", "2i", 0.0049, 0.7823, 0.436], ["C", "2i", 0.0629, 0.8537, 0.3387], ["C", "2i", 0.1192, 0.6955, 0.5031], ["C", "2i", 0.123, 0.5363, 0.7743], ["C", "2i", 0.1632, 0.1991, 0.5324], ["C", "2i", 0.1767, 0.3738, 0.9305], ["C", "2i", 0.1942, 0.0479, 0.6935], ["C", "2i", 0.2437, 0.4513, 0.8396], ["C", "2i", 0.2634, 0.1139, 0.5979], ["C", "2i", 0.2755, 0.6388, 0.4425], ["C", "2i", 0.4134, 0.4344, 0.8124], ["C", "2i", 0.4286, 0.2673, 0.9639], ["C", "2i", 0.4936, 0.6593, 0.1247], ["O", "2i", 0.0274, 0.461, 0.1986], ["N", "2i", 0.0335, 0.0635, 0.7237], ["N", "2i", 0.0735, 0.6736, 0.6118], ["N", "2i", 0.183, 0.5999, 0.6779], ["N", "2i", 0.2669, 0.2852, 0.9914], ["H", "2i", 0.0448, 0.3815, 0.9525], ["H", "2i", 0.1931, 0.8474, 0.311], ["H", "2i", 0.2152, 0.2511, 0.4574], ["H", "2i", 0.2499, 0.6051, 0.3407], ["H", "2i", 0.2691, 0.9808, 0.7473], ["H", "2i", 0.3114, 0.6275, 0.6738], ["H", "2i", 0.3144, 0.5342, 0.4757], ["H", "2i", 0.3825, 0.7319, 0.4651], ["H", "2i", 0.3613, 0.6753, 0.1417], ["H", "2i", 0.3939, 0.0972, 0.5752], ["H", "2i", 0.4737, 0.4939, 0.7442], ["H", "2i", 0.4974, 0.1931, 0.015], ["Cl", "2i", 0.187, 0.8778, -0.004], ["Cl", "2i", 0.4519, 0.1969, 0.2926]], "relaxed_in": "r²SCAN+rVV10", "starting_structure": "a measured one from the Crystallography Open Database"}, "ground_state": {"method": "r²SCAN+rVV10", "program": "dft", "energy_above_hull_meV_per_atom": 222, "magnetic_order": "none"}, "notes_on_the_results": {"notes": ["Every transition is moved up by 0.81 eV, which makes the least direct gap 3.16 eV, as in HSE06. That is also its band gap.", "The transition across r²SCAN+rVV10's least direct gap, at the zone-boundary point k = (0.5, 0, 0), is weak: its Kane energy 2|p|²/m is 0.41 eV, as a mean over polarisations. The first transition at that point whose mean Kane energy is 1 eV or more lies 1.23 eV higher.", "Some polarisation reaches 1 per μm at 3.16 eV, and at 4.05 eV all of them do, a spread of 0.89 eV. The first polarisation lies at 19° from c and the last at 37° from b, 90° apart.", "Up to 10 eV, the mean ε₂, smoothed by 0.1 eV, has peaks of 2.2 at 3.8 eV, 2.2 at 4.2 eV, 2.1 at 4.8 eV and 3.9 at 6.2 eV.", "Sunlight (AM1.5G) offers 1.2 mA/cm² above the band gap of 3.16 eV, of which a film 500 nm thick on a mirror, with no reflection at its front, absorbs 1.2. With only the radiative loss of a perfect absorber with that gap, a film's efficiency would be 3.1%."]}, "run_times": {"this_property": ["HSE06 single point with band energies (66 atoms, 12 k-points, bands at 6 k-points): 39 s on 32 vCPUs (AMD EPYC).", "r²SCAN+rVV10 single point with independent-particle optics (66 atoms, 30 k-points, 285 bands, k·p interpolation between the k-points): 64 s on 16 vCPUs (AMD EPYC).", "r²SCAN+rVV10 single point with independent-particle optics (66 atoms, 30 k-points, 1 k-point for the optics, 87 empty bands): 44 s on 16 vCPUs (AMD EPYC).", "Together these used 50 vCPU-minutes."]}}